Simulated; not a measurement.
{"formula": "Y6Co2Sb", "space_group": "Immm", "property": "Mössbauer parameters", "of": {"nucleus": "121Sb"}, "method": {"name": "r²SCAN", "program": "dft", "known_error": "In our tests its isomer shifts missed 16 measured ones by 0.5 mm/s on average, and its quadrupole couplings missed 83 measured ones of various elements, three of them Sb's, by 10% in the median."}, "notes": ["The parameters are for atoms at rest. Velocities are for the γ ray of 37.13 keV. The coupling is eQVzz, for the ground level's tabulated quadrupole moment Q of −543 mb (Stone, IAEA, INDC(NDS)-0833, 2021). A site's number counts its element's sites in the structure's order.", "The hyperfine field rests on the calculated magnetic order, leaves out its orbital and dipolar parts, and isn't given as a value. At Sb in Pd₂MnSb it was 15% too large (Phys. Rev. C 13, OSTI 7362589).", "The isomer shift is against InSb, from the density at the nucleus by a straight line that is fitted to the measured shifts of 16 sites. In our tests that line put InSb itself at +0.47 mm/s, and not at zero. How well it ranks similar crystals hasn't been tested.", "Spin–orbit coupling is left out, which can move the gradients at and beside Sb. In our tests it moved some heavy elements' by next to nothing, and Bi's in Bi₂Se₃ by over half.", "The gradients are those of the magnetic state, whose order, uneven filling of the orbitals or slight distortion can give a site a gradient or an asymmetry that the structure's symmetry forbids.", "The remaining notes are on the crystal's structure and ground state.", "r²SCAN puts the magnetic metals Cr, Fe and Co too low in energy beside many of their compounds, so one that has been made can seem unstable, most of all where that element is among its competing phases.", "r²SCAN can give a metal moments that are too large, or that the real one lacks, and can choose the wrong order."], "values": {"sites": {"Sb1": {"isomer_shift_mm_per_s": 1.47, "quadrupole_coupling_mm_per_s": 2.85, "Vzz_1e21_V_per_m2": -6.49, "asymmetry": 0.17, "Vzz_axis": "along c", "contact_hyperfine_field_T": null}, "Sb2": {"isomer_shift_mm_per_s": 1.32, "quadrupole_coupling_mm_per_s": -1.77, "Vzz_1e21_V_per_m2": 4.03, "asymmetry": 0.41, "Vzz_axis": "towards a neighbouring Co", "contact_hyperfine_field_T": null}}, "mean_isomer_shift_mm_per_s": 1.39}, "structure": {"cell": {"a": 9.442, "b": 9.729, "c": 10.081}, "sites": [["Y", "8l", 0, 0.2978, 0.2382], ["Y", "8m", 0.18, 0, 0.1735], ["Y", "8n", 0.283, 0.3195, 0], ["Co", "4g", 0, 0.1655, 0], ["Co", "4i", 0, 0, 0.3906], ["Sb", "2b", 0, 0.5, 0.5], ["Sb", "2d", 0.5, 0, 0.5]], "relaxed_in": "r²SCAN", "starting_structure": "a calculated one from the Alexandria database"}, "ground_state": {"method": "r²SCAN", "program": "dft", "energy_above_hull_meV_per_atom": 56, "magnetic_order": "antiferromagnetic"}, "notes_on_the_results": {"notes": ["At Sb1 the calculation gives a contact hyperfine field of zero.", "At Sb2 the calculation gives a contact hyperfine field of zero.", "By Löwdin's projections, Sb1's valence shell holds 1.56 s and 3.93 p electrons, of which the p orbital along the axis of Vzz holds 1.34 electrons, and the two across it 1.30 each on average; Sb2's valence shell holds 1.50 s and 3.82 p electrons, of which the p orbital along the axis of Vzz holds 1.25 electrons, and the two across it 1.28 each on average. These counts move charge from anions to cations, so they compare only between sites with like neighbours, and to about 0.03 electron. In our tests an imbalance of under 0.2 electron followed the gradient poorly. In a few test crystals an s electron was worth about −19 mm/s of shift, and a p electron +1."]}, "run_times": {"this_property": ["r²SCAN single point with electric field gradients, 2 runs (36 atoms, spin-polarised): 75 s (63 k-points) and 4.4 min (108 k-points) on 16 vCPUs.", "r²SCAN single point (36 atoms, 96 k-points, spin-polarised): 4.2 min on 16 vCPUs (Intel Xeon).", "Together these used 2.6 vCPU-hours."]}}